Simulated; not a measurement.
{"film": "amorphous InGaZnO₄", "defect": "one Cl in place of an O", "series": "Cl atoms in place of O in amorphous InGaZnO₄, from site to site", "method": "Plane-wave PAW DFT in our DFT code, at the one k-point (¼, ¼, ¼) and at the film's own fixed lattice. r²SCAN found the structures, with the middle of a smooth cutoff at 330 eV in the searches and then at 540 eV. HSE06, DD-PBE0 and HISS are single points at those structures, at 510 eV. DD-PBE0 has 1/ε∞ = 0.276 of exact exchange, by the film's calculated ε∞, and HISS is a double range-separated hybrid. An even number of electrons was relaxed without spin, and then tested for a lower magnetic state in r²SCAN, but not in the hybrids. \"HSE06, relaxed\" is no single point, but has each structure converged again in HSE06. At each charge DFT relaxed starting structures about the site. Where a first round of those gave a form of the wanted sort, with an even number of electrons, a learned potential proposed more. The lowest form of that sort was taken, which needn't be the lowest in the cell. Where hops were searched, it then settled, step by step, into any lower minimum that it reaches with its charge kept, either over less than 0.2 eV or, if that minimum is no hop away, by a way no higher than its lowest hop. The film wasn't annealed about it. At +1 it's the ion Cl⁻ at the chosen O's site, or within 2.5 Å of it. At −1, r²SCAN searched for a form that traps two further electrons on metals, of which one lies within 4.2 Å of that site or of the ion. Where there is none, or the level (+1/−1) lies over the conduction edge, it's a shallow donor as far as this search shows, and any such trap is at most metastable. Its starts had the ion at or beside its site, so that form and level are for an ion that has had no time to diffuse away. Parting into a neutral vacancy and a distant ion is often lower, and is estimated apart, where both were calculated. That adds the vacancy's formation energy to that of the added ion that is its cell's lowest in r²SCAN, with no interaction or barrier. Charge 0 wasn't searched, since all three traps of one electron that we tested gave it to the band in a larger cell. A formation energy has the Fermi level at the same method's conduction edge, counts Cl from ½Cl₂ and O from ½O₂ at rest, and has Kumagai and Oba's correction for a charge's images. A level (q/q′) is the Fermi level at which those charges' lowest forms tie. Unless they say otherwise, levels are counted from the same method's conduction edge in the perfect cell, with its atoms at rest, so a positive one is in the band. The valence edge is that cell's highest filled level, and a level under it means that the holes would rather be in the band. Two charges' forms may lie at different places, and what is calculated from both then includes the energy of that move. The edges are from a 2×2×2 mesh through Γ. Electrons that spread over more than a quarter of the atoms are the band's, and give no value. Atoms' charges and spins, lengths and harmonic wavenumbers are r²SCAN's, the last with all but the defect's own atoms held. A free energy adds the ideal gases, those atoms' modes and an O₂'s spin states, less the chosen O's three modes for each O of the film that those atoms include or replace, and no other change in the film's vibrations or edges. To see whether the glass itself had relaxed, each of r²SCAN's forms was undone and relaxed, which can miss a gain. A form one hop away wasn't, and may include one. It's the end of a hop that was recorded, and others may end lower. In, Ga and Zn count as bonded to O, F or N within 2.65, 2.35 and 2.5 Å, and to Cl within 0.35 more. Two anions are bonded within 2.1 Å, or 2.3 with Cl. A metal's count of O leaves out an added O₂. Its bond to O is broken or made if it passes that length by 0.15 Å on both sides. Coordinates are in Å from the middle of the defect's anions, or from the O that has most of a lone hole, as are a form's distances to the chosen site and to other forms. The film's change leaves out any atom that is added or taken out, with its bonds.", "film's_making": "The film is modelled by 8 cubic, periodic and stoichiometric cells of 168 atoms, with no surface and no hydrogen of their own. A learned potential cooled each from a melt, at 10 K/ps from 1,900 to 700 K, at no pressure. r²SCAN relaxed the cells to zero pressure, though a cube keeps a shear stress of about 1 GPa, and aged them: it put a vacancy (neutral, and +2) or a proton at each O, or a hydride beside each metal atom, relaxed, undid that and relaxed again, and kept any form that was over 0.04 eV lower with no O–O or metal–metal bond. A wider search can still find lower ones. A sputtered or ALD film isn't made so, and its structure may differ.", "known_errors": "At 30 sites of ten such defects in three compositions, r²SCAN's search was repeated with up to twice the starts and other random shakes. Of their 55 forms, 51 kept their energy within 0.05 eV. The other four differed by 0.3 to 0.5 eV (20 to 35% of r²SCAN's mean gap), two each way, so a search can miss a lower form. The two that fell were among the five traps beside F or Cl, so the level (+1/−1) may well be too high, there by 0.15 eV. In cells four times as large, relaxed again in r²SCAN at the lower cutoff and with no new search, 55 formation energies moved by 0.13 eV, and 39 levels by 0.12 (root mean squares; both about 9% of that gap). Those of charged added O, of two holes and of two trapped electrons moved by up to 0.5. At the same structures, 16 r²SCAN levels differed in VASP by 0.04 eV, and 47 formation energies by 0.08 (root mean squares; 3 and 6% of that gap). At 15 sites this defect's formation energy at +1 was higher there, by 0.13 eV (9%) on average, for a reason that we haven't traced. From each method's conduction edge, 27 two-electron levels of added O, and of N, F or Cl in an O's place, lay on average 0.60 eV higher in r²SCAN than in the RPA with G₀W₀'s edge, and 0.42 higher in HSE06 (20 and 14% of G₀W₀'s gap). DD-PBE0's and HISS's differed from the RPA's by 2 and 4% of it (root mean squares).", "lab_check": "No energy or level of this defect in an amorphous film was compared with a measurement, so those and their trends with composition are unchecked. In crystals, the enthalpies of making ZnCl₂, GaCl₃ and InCl₃ from their metals' oxides and Cl₂, with O₂ given off, were compared with measured ones, at 298 K and with r²SCAN's harmonic modes. HSE06's were 0.06 eV off for each Cl (a root mean square; 25% of these small enthalpies), within our bar of 0.2 eV, r²SCAN's 28%, DD-PBE0's 24% and HISS's 9%. HSE06's changes between metals were off by 12% of the measured changes, within our bar of 50%. None has dispersion, which would lower these open crystals, so errors may cancel there. HSE06's gap of amorphous InGaZnO₄ is 21% under measured ones, and DD-PBE0's and HISS's are 8 to 9% over.", "cell": {"atoms": "In24 Ga24 Zn24 O96", "side_Å": 12.93, "film's_density_g/cm³": 5.84}, "site": "cell 2, site 136 (GaZn2), an O that was chosen at random, apart from its cell's others", "that_O_in_the_perfect_film": {"its_metals_(and_how_many_O_each_has)": "Ga at 1.83 Å (4 O), Zn at 1.93 Å (4 O), Zn at 1.96 Å (4 O)", "Bader_charge_e": -1.29, "electron's_potential_energy_over_the_mean_at_O_eV": 0.13, "atoms_within_3.5_Å_of_it_xyz": "O 0.00 0.00 0.00; Ga 0.55 -0.22 -1.73; Zn 0.73 -1.44 1.06; Zn -1.72 0.61 0.72; O 1.42 -1.90 -1.74; O -0.40 -2.96 0.06; O 1.98 0.83 -2.27; O -0.70 -0.39 -3.04; O -3.03 -0.86 -0.35; O 0.61 2.61 1.87; O -1.88 0.91 2.60; O 0.61 -1.49 2.95; Zn -2.15 -2.43 -1.00; O -2.95 1.82 -0.26; O 2.73 -1.93 1.01"}, "cell's_gap_eV": {"r²SCAN": 1.43, "HSE06": 2.58, "DD-PBE0": 3.53, "HISS": 3.49, "HSE06, relaxed": 2.64}, "calculated_static_permittivity_in_the_correction": 13.1, "charges": [{"charge": "+1", "starting_structures": "22", "it_is": "a chloride ion", "its_anions": [{"atom": "Cl", "its_metals_(and_how_many_O_each_has)": "Zn at 2.24 Å (4 O), Zn at 2.62 Å (4 O)", "Bader_charge_e": -0.65}], "from_the_chosen_site_Å": 0.42, "film's_change": {"furthest_move": "Zn by 1.89 Å", "move_over_0.5_Å": "4 Zn, 2 Ga and 7 O", "bonds_broken": "1 Ga–O and 3 Zn–O", "bonds_made": "3 Ga–O and 6 Zn–O"}, "atoms_within_3.5_Å_xyz": "Cl 0.00 0.00 0.00; Zn 0.97 -1.98 0.40; Zn -2.49 0.13 0.80; O 0.50 2.48 1.83; Zn 2.71 1.33 -1.15; O -2.03 0.59 2.59; O -0.59 -3.28 -0.31; O 1.61 -2.41 -1.76; Ga 2.17 1.74 2.07; O 2.85 0.02 2.04", "its_own_atoms'_wavenumbers_cm⁻¹": [259, 117, 108], "formation_energy_eV": {"r²SCAN": -0.22, "HSE06": 0.21, "DD-PBE0": 0.57, "HISS": 0.62, "HSE06, relaxed": 0.23}, "of_which_the_images'_correction_in_r²SCAN_eV": 0.04, "to_add_for_a_free_energy_eV": {"against": "1 bar of Cl₂ and 0.2 bar of O₂"}}, {"charge": "−1", "starting_structures": "41, of which 27 shared their charge with a band, or had no bond to hold it", "it_is": "a chloride ion, with two electrons trapped near it", "its_anions": [{"atom": "Cl", "its_metals_(and_how_many_O_each_has)": "Zn at 2.26 Å (3 O), Zn at 2.38 Å (4 O)", "Bader_charge_e": -0.65}], "trapped_electrons": {"of_the_highest_filled_level": "Zn with 3 O has 21% (and gains 0.50 e), Ga with 3 O has 19% (and gains 0.67 e)", "closest_of_those_metals": "Zn–Ga at 2.41 Å, against 3.26 in the perfect film"}, "from_the_chosen_site_Å": 0.63, "film's_change": {"furthest_move": "O by 1.37 Å", "move_over_0.5_Å": "4 O, 2 Zn and 2 Ga", "bonds_broken": "2 Zn–O", "bonds_made": "1 Ga–O and 3 Zn–O"}, "atoms_within_3.5_Å_xyz": "Cl 0.00 0.00 0.00; Zn 1.23 -1.77 0.67; Zn -2.24 0.35 0.72; Ga 1.59 -0.19 -2.42; O 0.05 -3.12 -0.35; O 1.05 2.56 1.50; O -1.70 1.05 2.45; O -2.84 -1.08 -0.92; O -2.80 1.62 -0.65; Zn -1.69 -2.55 -1.35; O 1.15 -1.86 2.57; Zn 2.81 1.56 -1.29; O 0.05 -0.47 -3.45; Zn -0.03 1.75 3.02", "its_own_atoms'_wavenumbers_cm⁻¹": [269, 181, 121], "trapped_electrons'_Kohn–Sham_level_from_the_conduction_edge_eV": {"r²SCAN": -0.22, "HSE06": -0.8, "DD-PBE0": -1.64, "HISS": -1.31, "HSE06, relaxed": -0.85}, "formation_energy_eV": {"r²SCAN": 3.21, "HSE06": 3.24, "DD-PBE0": 2.85, "HISS": 3.17, "HSE06, relaxed": 3.21}, "of_which_the_images'_correction_in_r²SCAN_eV": 0.11, "to_add_for_a_free_energy_eV": {"against": "1 bar of Cl₂ and 0.2 bar of O₂"}}], "between_the_charges'_forms_in_r²SCAN_Å": {"+1 and −1": 0.6}, "levels_from_the_conduction_edge_eV": {"(+1/−1)": {"r²SCAN": 1.71, "HSE06": 1.51, "DD-PBE0": 1.14, "HISS": 1.27, "HSE06, relaxed": 1.49}}, "stablest_of_these_charges_at_the_conduction_edge,_before_any_hop": {"r²SCAN": "+1", "HSE06": "+1", "DD-PBE0": "+1", "HISS": "+1", "HSE06, relaxed": "+1"}, "those_methods_agree_on_it": true, "formation_energy_of_this_site's_bare_vacancy,_before_any_settling_elsewhere,_by_charge_eV": {"+2": {"r²SCAN": 2.44, "HSE06": 2.8, "DD-PBE0": 3.6, "HISS": 3.8, "HSE06, relaxed": 2.88}, "0": {"r²SCAN": 3.41, "HSE06": 3.41, "DD-PBE0": 3.42, "HISS": 3.7, "HSE06, relaxed": 3.39}}, "energy_of_filling_it_from_½Cl₂,_with_electrons_at_the_conduction_edge_eV": {"from charge 0 to +1": {"r²SCAN": -3.62, "HSE06": -3.2, "DD-PBE0": -2.86, "HISS": -3.08, "HSE06, relaxed": -3.16}, "from charge +2 to +1": {"r²SCAN": -2.66, "HSE06": -2.58, "DD-PBE0": -3.03, "HISS": -3.18, "HSE06, relaxed": -2.65}}, "if_it_parts_into_that_vacancy_and_a_distant_ion": {"added_ions_compared_in_this_cell": 2, "formation_energy_of_the_lowest_at_−1_eV": {"r²SCAN": -1.12, "HSE06": -0.79, "DD-PBE0": -1.21, "HISS": -1.09, "HSE06, relaxed": -0.82}, "its_sum_with_the_neutral_vacancy's_eV": {"r²SCAN": 2.28, "HSE06": 2.62, "DD-PBE0": 2.21, "HISS": 2.61, "HSE06, relaxed": 2.57}, "that_sum_over_the_searched_form_at_−1_eV": {"r²SCAN": -0.93, "HSE06": -0.63, "DD-PBE0": -0.64, "HISS": -0.56, "HSE06, relaxed": -0.64}, "level_(+1/−1)_with_that_sum,_from_the_conduction_edge_eV": {"r²SCAN": 1.25, "HSE06": 1.2, "DD-PBE0": 0.82, "HISS": 0.99, "HSE06, relaxed": 1.17}, "note": "The bare vacancy is shallow in r²SCAN, so the band may take its electrons."}, "notes": ["At charge +1, this is the form into which it settled while its hops were searched, 0.85 eV under the first search's lowest in r²SCAN. ", "At charge +1, the film doesn't go back once the defect is undone, but in r²SCAN stays 0.12 eV over where it began.", "At charge −1, in r²SCAN, the highest filled level lies over the conduction edge or within 0.3 eV of it, so in a larger cell the band may take its electrons.", "At charge −1, the film doesn't go back once the defect is undone, but in r²SCAN stays 0.08 eV over where it began.", "In r²SCAN, HSE06, DD-PBE0, HISS and relaxed HSE06 it's a shallow donor here, unless the ion can leave its site behind, and this form at −1 is at most metastable."], "note_on_the_runs": "A run of rough relaxations has up to four, with the time of all and the steps of the longest.", "run_times": ["rough r²SCAN relaxations of a search, in our DFT code, 35 runs (168 atoms): 65 to 2,712 s each on 4 vCPUs (AMD EPYC, Intel Xeon).", "relaxations with a learned potential, and not DFT (168 atoms): 6 s on one shared H100.", "r²SCAN relaxation and single point, in our DFT code, 6 runs (168 atoms): 148 to 607 s each on 8 vCPUs (AMD EPYC, Intel Xeon).", "single points in HSE06, DD-PBE0, HISS, with the search for lower states, in our DFT code, 4 runs (168 atoms): 44 to 58 s each on one H100.", "HSE06 relaxation and single point, in our DFT code, 2 runs (168 atoms): 23 to 37 s each on one H100.", "r²SCAN force constants by finite differences, in our DFT code, 4 runs (168 atoms): 248 to 530 s each on 8 vCPUs (AMD EPYC, Intel Xeon).", "the molecule Cl₂ in each method, with its modes, in our DFT code (2 atoms): 143 s on 8 vCPUs (AMD EPYC).", "the molecule O₂ in each method, in our DFT code (2 atoms): 231 s on 8 vCPUs (AMD EPYC).", "HSE06 relaxation and single point, in our DFT code (168 atoms): 480 s on 16 vCPUs (AMD EPYC).", "HSE06 relaxation and single point, in our DFT code (168 atoms): 28 s on one H200.", "single points in r²SCAN, HSE06, DD-PBE0, HISS, with the search for lower states, in our DFT code (168 atoms): 114 s on one H200.", "single points in HSE06, with the search for lower states, in our DFT code (168 atoms): 34 s on one H200."]}